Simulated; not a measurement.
{"formula": "Ge4Se9", "space_group": "Pca2_1", "property": "point defect", "of": {"defect": "As on Se's site", "site": ["Se", "4a", 0.149, 0.2954, 0.0922]}, "method": {"name": "DD-RSH-CAM supercell at one k-point, with the atoms relaxed from where r²SCAN+rVV10 left them after a search in PBEsol, and corrected for its size, with r²SCAN+rVV10's changes of energy in a larger supercell of 208 atoms", "program": "VASP 6.6.1, with our DFT code for the band gap and the permittivities, and pydefect 0.10.1 for the correction", "known_error": "Four deep acceptors' levels were 0.4 to 1.2 eV deeper than measured; those tests had no larger supercell and no relaxation in the hybrid."}, "notes": ["Only the nearest neighbours are listed, so longer bonds may be left out. An element's sites are numbered in the order in which the structure lists them.", "The remaining notes are on the crystal's structure and ground state.", "The gap in r²SCAN+rVV10 is typically 20 to 30% too narrow, by our tests."], "caution": "Some of these results are doubtful; see the notes after them.", "structure": {"cell": {"a": 17.842, "b": 7.03, "c": 12.094}, "sites": [["Ge", "4a", 0.0418, 0.1752, 0], ["Ge", "4a", 0.145, 0.6793, 0.498], ["Ge", "4a", 0.1691, 0.8101, 0.9217], ["Ge", "4a", 0.2261, 0.308, 0.934], ["Se", "4a", 0.0082, 0.329, 0.8312], ["Se", "4a", 0.0436, 0.8386, 0.9793], ["Se", "4a", 0.0525, 0.7569, 0.6317], ["Se", "4a", 0.1093, 0.8286, 0.3295], ["Se", "4a", 0.149, 0.2954, 0.0922], ["Se", "4a", 0.1466, 0.341, 0.4809], ["Se", "4a", 0.1774, 0.5366, 0.8083], ["Se", "4a", 0.2157, 0.0538, 0.8058], ["Se", "4a", 0.2432, 0.7878, 0.0811]], "relaxed_in": "r²SCAN+rVV10", "starting_structure": "a measured one from the Crystallography Open Database"}, "values": {"host_band_gap_eV": 3.02, "stable_charges": [1, 0, -1], "transition_levels": [{"charges": "+1/0", "above_valence_band_eV": 1.1, "below_conduction_band_eV": 1.92}, {"charges": "0/-1", "above_valence_band_eV": 1.83, "below_conduction_band_eV": 1.19}], "capture_of_a_carrier": {"charge_before": -1, "captures": "hole", "zero_phonon_line_eV": 1.83, "relaxation_energy_eV": 0.31, "mean_phonon_energy_meV": 31, "huang_rhys_factor": null, "classical_barrier_to_nonradiative_capture_eV": 1.88, "emission_peak_if_radiative_eV": 1.52, "emission_width_at_300_K_eV": 0.31}}, "ground_state": {"method": "r²SCAN+rVV10", "program": "our DFT code", "energy_above_hull_meV_per_atom": 6, "magnetic_order": "none"}, "notes_on_the_results": {"notes": ["Charges from +1 to −1 were calculated, in a supercell of 104 atoms whose images lie 14.0 Å apart. There, at one mean-value k-point, away from Γ, VASP relaxed 61 defect structures with PBEsol, and then, with r²SCAN+rVV10, the best at each charge that the defect held. A relaxation stops, often at its first step in the second functional, once it is predicted to gain under 4 meV more in the first or 8 meV in the second, and that gain is counted. One that runs out of steps may have up to 50 meV left. The size correction (after Kumagai and Oba) uses a static permittivity taken as 5.4 to 10.0 by axis. In our DFT code's perturbation theory with r²SCAN a polar vibration is too near zero in frequency to fix the permittivity, and that vibration is taken as real and very soft. Each of three sites of Se had its own search through the charges. The numbers here are for the site Se5, on which the defect costs least in r²SCAN+rVV10, to within 0.05 eV, at a charge of 0. Of the nine sites that Se has, only three were calculated.", "VASP then relaxed the perfect cell and three of the defect's structures in DD-RSH-CAM, on the same lattice but without dispersion forces. The perfect cell's atoms moved by up to 0.13 Å, which gained 1.16 eV, and the defect's structures were given the same moves beforehand. The valence-band top is the perfect cell's highest level, moved by r²SCAN's step from its k-point to the true top. The gap of 3.02 eV is DD-RSH-CAM's by our DFT code on r²SCAN's structure, plus the 0.23 eV by which relaxing widened it at the cell's k-point. DD-RSH-CAM's share of exact exchange falls from 100% at short range to 16% at long range, which is the inverse of the crystal's electronic permittivity, and is half way between at 0.4 Å.", "With r²SCAN+rVV10, VASP also relaxed the states that are stable or nearly so in a larger supercell, of 208 atoms whose images lie 18.5 Å apart, and corrected them likewise. That changed their energies by −0.07 eV at +1, −0.02 eV at 0 and −0.02 eV at −1. DD-RSH-CAM wasn't run in that cell, and its energies at those charges are given the same changes.", "As the Fermi level rises through the gap, the defect's charge goes from +1 to 0, then −1. (+1/0) lies 1.10 eV above the valence-band top and 1.92 eV below the conduction-band bottom. (0/−1) lies 1.83 eV above the valence-band top and 1.19 eV below the conduction-band bottom.", "Counting from the valence-band top, the study from r²SCAN+rVV10's energies, in HSE06's gap of 2.3 eV, has (+1/0) at 0.65 eV; (0/−1) at 1.37 eV. That puts (+1/0) 1.63 eV and (0/−1) 0.91 eV below HSE06's conduction-band bottom.", "At a charge of −1, it has 2 Ge at 2.33 Å, where Se had 2 Ge at 2.33 Å. At a charge of 0, with one unpaired electron and 73% of the atoms' spin on one As, it has 2 Ge at 2.40 Å, where Se had 2 Ge at 2.33 Å. At a charge of +1, it has 1 Se at 2.40 Å and 2 Ge at 2.41 to 2.44 Å, where Se had 2 Ge at 2.33 Å, and lies 0.9 Å off the site, and one Ge atom has moved 1.1 Å off its site.", "The defect's own relaxation in DD-RSH-CAM gained 0.06 eV at +1, 0.01 eV at 0 and 0.02 eV at −1.", "At a charge of −1 the defect can capture a hole from the valence-band top, which frees 1.83 eV. The atoms then move, by 5.6 amu^½ Å in mass-weighted distance, and give 0.31 eV to phonons, so the emission peaks at 1.52 eV. Of that relaxation, 0.06 eV is the correction for the cell's size, mostly for the ions' polarisation beyond it. The motion and its forces are only those within the cell. By the forces that set off that motion, the phonons' mean energy is 31 meV, and so the Huang–Rhys factor is 10.0. That makes the band 0.23 eV wide at half its height in the cold, and 0.31 eV at 300 K. The two states' parabolas cross 1.9 eV up, which is the classical barrier to capture without light. Any error in DD-RSH-CAM's gap passes into these energies. Stiff modes rule the phonons' mean energy, and far softer ones the atoms' motion, so that Huang–Rhys factor can't be trusted. This hybrid's light wasn't checked against measurement.", "The levels on the other sites are only for information, and are from r²SCAN+rVV10's energies in the first supercell, counted from HSE06's valence-band top. On Se7 it costs 0.18 eV less in mid-gap, and has (+1/0) at 0.85 eV; (0/−1) at 0.87 eV. On Se6 it costs 0.07 eV more in mid-gap, and has (+1/0) at 0.56 eV; (0/−1) at 1.37 eV."]}, "run_times": {"this_property": ["Our DFT code, r²SCAN DFPT permittivity and Born charges with their ground state (52 atoms, 12 k-points, further k-points of its own for the field's response): 10 s on one H100 GPU.", "Our DFT code, RPA@r²SCAN dielectric matrix at one q-point with its ground state (52 atoms, 2 k-points, 6,328 empty bands, 100 eV screening cutoff): 70 min on 16 vCPUs (AMD EPYC).", "Our DFT code, DD-RSH-CAM single point (52 atoms, 4 k-points): 9.0 min on 32 vCPUs (AMD EPYC).", "Our DFT code, r²SCAN single point (52 atoms, 8 k-points): 72 s on 4 vCPUs (AMD EPYC).", "Our DFT code, r²SCAN single point (52 atoms, 36 k-points): 72 s on 16 vCPUs (AMD EPYC).", "Our DFT code, r²SCAN single point with band energies, 3 runs (52 atoms): from 37 s (8 k-points, bands at 4 k-points) to 88 s (8 k-points, bands at 27 k-points) on 16 vCPUs (AMD EPYC), summing to 2.9 min.", "Our DFT code, HSE06 single point (52 atoms, 4 k-points): 8.1 min on 32 vCPUs (AMD EPYC).", "Our DFT code, r²SCAN DFPT Γ-point phonons, permittivity and Born charges with their ground state (52 atoms, 12 k-points, further k-points of its own for the field's response): 16 min on 16 vCPUs (AMD EPYC).", "pydefect, finite-size charge corrections, 63 runs: 2 to 4 s each on 4 vCPUs, summing to 2.8 min.", "Its runs, timed or not, include those on the perfect crystal, and the semilocal search for the defect's structures."]}}